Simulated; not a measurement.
{"formula": "CdZnS2", "space_group": "Pna2_1", "property": "point defect", "of": {"defect": "Al on Zn's site"}, "method": {"name": "r²SCAN supercell at one k-point, searched from several starting structures in PBEsol, corrected for its size, and set against HSE06's band edges", "program": "VASP 6.6.1, with our DFT code for the band edges and the permittivity, and pydefect 0.10.1 for the correction"}, "notes": ["Charges from +1 to −1 were calculated, in a supercell of 48 atoms whose images lie 9.5 Å apart. There, at one mean-value k-point, away from Γ, VASP relaxed twelve defect structures with PBEsol, and then, with r²SCAN, the best at each charge that the defect held. A relaxation stops, often at its first step in the second functional, once it is predicted to gain under 4 meV more in the first or 8 meV in the second, and that gain is counted. One that runs out of steps may have up to 50 meV left. The size correction (after Kumagai and Oba) uses a static permittivity of 8.6 to 9.2 by axis.", "The remaining notes are on the crystal's structure and ground state.", "The gap in r²SCAN is typically 20 to 30% too narrow, by our tests."], "caution": "Some of these results are doubtful; see the notes after them.", "values": {"host_band_gap_eV": 2.69, "stable_charges": [1, 0], "transition_levels": [{"charges": "+1/0", "above_valence_band_eV": 2.65, "below_conduction_band_eV": 0.03, "kind": "shallow donor"}], "formation_energy_with_fermi_level_at_valence_band_top_eV": {"+1": -1.96, "0": 0.7}, "formation_energy_with_fermi_level_in_mid_gap_eV": -0.61, "growth_for_these_energies": {"favours_the_defect": "most", "chemical_potentials_from_elements_at_0_K_eV": {"Al": -0.82, "Zn": -0.34}, "in_equilibrium_with": ["the phases into which the crystal would decompose, in its place", "elemental Cd", "solid CdS from the Materials Project", "solid ZnS from the Materials Project", "solid CdAl₂S₄ from the Materials Project"]}}, "structure": {"cell": {"a": 6.866, "b": 7.988, "c": 6.5}, "sites": [["Cd", "4a", 0.0876, 0.1235, 0], ["Zn", "4a", 0.0781, 0.6261, -0.0003], ["S", "4a", 0.0678, 0.6115, 0.6402], ["S", "4a", 0.097, 0.1386, 0.6083]], "relaxed_in": "r²SCAN", "starting_structure": "a calculated one from the Alexandria database"}, "ground_state": {"method": "r²SCAN", "program": "our DFT code", "energy_above_hull_meV_per_atom": 6, "magnetic_order": "none"}, "notes_on_the_results": {"notes": ["Aligned by the mean electrostatic potential, HSE06's valence-band top lies 0.42 eV below r²SCAN's, and its conduction-band bottom 0.19 eV above r²SCAN's, whose gap is 2.07 eV with the supercell's settings. Unless it is said below, a deep level stays put while those edges move, so its depth changes by that edge's shift.", "The level (+1/0) is shallow: no deeper state of its electron was found by a search that began in PBEsol, and a hydrogen-like model with a calculated band mass of 0.19 free-electron masses binds it by roughly 0.033 eV.", "At a charge of +1, it has 4 S at 2.29 Å, where Zn had 4 S at 2.34 Å.", "These energies put the crystal 6 meV per atom above its competing phases of other formulas, which is within the functional's error, so it is taken as level with them, which narrows the chemical potentials' range or fixes them.", "With the Fermi level at the valence-band top, the formation energy is 4.49 eV at a charge of −1. By these runs that charge is never stable, and in a larger cell the defect may not keep it.", "With the Fermi level less than 1.96 eV above the valence-band top its energy is below zero, so it would form until it had pushed the Fermi level back.", "Only the nearest neighbours are listed, so longer bonds may be left out. HSE06 often makes so wide a gap too narrow, by a few tenths of an eV or, in the widest, by over 2 eV, so levels may lie further from one edge or both than is given, and one just inside the true gap may be missed. The edges' error also passes into the formation energies of charged states, and of those with a shallow or localised carrier."], "on_the_method": {"known_error": "Twenty donors' levels were 0.15 eV from measured ones on average, but the seven deeper than 0.1 eV were 0.4 off and the worst 1.4; formation energies were 0.5 eV off for Schottky and Frenkel pairs, nearly all in halides, and a like calculation of neutral oxygen vacancies was 0.8 eV off."}}, "run_times": {"this_property": ["Our DFT code, r²SCAN single point (16 atoms, 36 k-points): 22 s on 4 vCPUs (AMD EPYC).", "Our DFT code, HSE06 single point (16 atoms, 36 k-points): 91 s on 16 vCPUs (AMD EPYC).", "Our DFT code, r²SCAN single point with band energies (16 atoms, 54 k-points, bands at 4 k-points): 28 s on 4 vCPUs (AMD EPYC).", "Our DFT code, r²SCAN DFPT Γ-point phonons, permittivity and Born charges with their ground state (16 atoms, 48 k-points, 150-point k-mesh for the density and further k-points of its own for the field's response): 2.8 min on 16 vCPUs (AMD EPYC).", "pydefect, finite-size charge corrections, 11 runs: 2 to 3 s each on 4 vCPUs (AMD EPYC), summing to 28 s.", "Its runs, timed or not, include those on the perfect crystal, and any on an element, but not those behind its hull of competing phases."]}}